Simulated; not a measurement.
{"formula": "Y3Ru2Ga", "space_group": "P4/mmm", "property": "Mössbauer parameters", "of": {"nucleus": "99Ru"}, "method": {"name": "r²SCAN", "program": "dft", "known_error": "In our tests its isomer shifts missed 11 measured ones by 0.06 mm/s on average, of a range of 1.9."}, "notes": ["The parameters are for atoms at rest. Velocities are for the γ ray of 89.4 keV. The coupling is eQVzz, for the excited level's tabulated quadrupole moment Q of +231 mb (Stone, IAEA, INDC(NDS)-0833, 2021).", "The isomer shift is against Ru metal, from the density at the nucleus by a straight line that is fitted to the measured shifts of 11 sites. Four of those are complex ions, which we calculated in salts of our own choice. We haven't compared this nucleus's calculated couplings with measured ones."], "values": {"sites": {"Ru": {"isomer_shift_mm_per_s": -0.16, "quadrupole_coupling_mm_per_s": 0.13, "Vzz_1e21_V_per_m2": 1.63, "asymmetry": 0, "Vzz_axis": "along c"}}}, "structure": {"cell": {"a": 3.461, "c": 10.36}, "sites": [["Y", "1a", 0, 0, 0], ["Y", "2g", 0, 0, 0.3187], ["Ru", "2h", 0.5, 0.5, 0.1652], ["Ga", "1d", 0.5, 0.5, 0.5]], "relaxed_in": "r²SCAN", "starting_structure": "a calculated one from the Alexandria database"}, "ground_state": {"method": "r²SCAN", "program": "dft", "energy_above_hull_meV_per_atom": 36, "magnetic_order": "none"}, "notes_on_the_results": {"notes": ["By Löwdin's projections, Ru's d orbitals hold 7.53 electrons, and dxy + dx²−y² − (dxz + dyz)/2 − dz² is 0.00, with z along the axis of Vzz. These counts move charge from anions to cations, so they compare only between sites with like neighbours, and to about 0.03 electron. A positive imbalance makes Vzz more positive, but uneven p orbitals, which aren't counted, often outweigh it."]}, "run_times": {"this_property": ["r²SCAN single point with electric field gradients (6 atoms, 3,240 k-points): 11 s on 16 vCPUs (AMD EPYC).", "r²SCAN single point with electric field gradients (6 atoms, 1,452 k-points): 20 s on 4 vCPUs (AMD EPYC).", "r²SCAN single point (6 atoms, 726 k-points): 15 s on 4 vCPUs (AMD EPYC).", "Together these used 5.3 vCPU-minutes."]}}